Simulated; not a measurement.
{"title": "The resistivity that HfSi's own point defects add", "method": "Plane-wave PAW DFT, at 570 eV with a Fermi–Dirac smearing of 0.1 eV. In a small cell of 64 sites, r²SCAN relaxed each defect from one or more shaken starts with no symmetry, and the lowest end was searched for lower electronic and magnetic states in each functional but LAK, which is run without spin, and only where r²SCAN finds no moment. A moment that gains under 0.01 eV is dropped. That form, and up to two within 0.2 eV of it, were then relaxed with their symmetry held in a large cell of 192 sites at the crystal's own lattice, which chose between them. The resistivity is that of a lone defect in the infinite metal, to all orders in the large cell's self-consistent potential (on 3×3×3 k-points), and is averaged over its equivalent sites and orientations. One at.% is one defect for each 100 of the crystal's atoms. For each self-interstitial (Hf and Si), one further start was the lowest form of our separate search, in which a learned potential proposed forms and DFT relaxed them. Its end was ranked in the large cell too, and is taken if it's lower by about 0.02 eV or more. PBEsol, RPBE and LAK take the same structure, scaled to their own volume of the crystal. It's the cold, dilute limit, with no phonons, clusters or Kondo effect, and with no spin–orbit coupling unless that is named.", "our tests": "In our r²SCAN tests on about ten symmetric defects in six good metals, a denser mesh or a smearing of 0.04 eV changed the resistivity by at most 2%, and a cell of half the size by at most 4% (or 5% for one very weak scatterer). On 28 impurities' places, about twice as many fresh starts of the same kinds found nothing lower by more than about 0.01 eV, but other kinds of start often did. The functionals' spread is no bound on the error.", "lab check": "This method passed its lab check on elemental metals. The main method differed from the measured residual resistivities of 67 solutes and vacancies, in 12 elemental metals, by 30% on average, where our limit for passing is 35%. The 6 vacancies were off by a factor of 1.6 on average (5 too high), and the 12 solutes in cobalt by a factor of 1.6 on average (11 too low). The worst was a magnetic solute, too low by a factor of 4.9 in r²SCAN, but within a quarter in three other functionals. The main method differed from 6 less certain values, among them Ru's only two, by a factor of 2.3 on average. We found no measurement for Rh, Ir or a compound.", "host": {"formula": "HfSi", "structure": "FeB type", "space group": "Pnma (62)", "a, b and c in r²SCAN, Å": [6.869, 3.771, 5.227]}, "defects": [{"defect": "Hf as an extra atom that has pushed Si off its site", "the added resistivity in the dilute limit, in µΩ·cm per at.%, as a mean over directions": {"r²SCAN": 124.0, "PBEsol": 123.0, "RPBE": 125.0, "LAK": 123.0}, "the methods' range, as % of their mean": 2, "that resistivity along each axis, in r²SCAN": {"a": 121.0, "b": 112.0, "c": 140.0}, "that resistivity from the small cell, in r²SCAN": {"relaxed": 139.0, "relaxed, with spin–orbit coupling": 209.0}, "the relaxed defect, in r²SCAN": {"nearest atoms' distances from it, Å (and those of their sites in the perfect crystal)": ["1 Si at 2.44 (0.42)", "2 Si at 2.62 (2.63)", "2 Hf at 2.76 (2.43)", "1 Hf at 2.84 (2.50)", "1 Hf at 2.89 (2.82)"], "largest move of a host atom, Å": 2.27, "swelling of the crystal at a fixed number of sites, Å³, from the stress": 33.0, "Bader charge, e": 0.69, "host atoms' median Bader charges, e": {"Hf": 1.37, "Si": -1.37}}, "search": {"starts": 8, "of which ended in this form": 1, "next lowest ends, in r²SCAN": [{"eV higher, in the large cell": 0.17, "nearest atoms": {"Si": 3, "Hf": 7}, "shortest distance, Å": 2.5}, {"eV higher, in the small cell": 1.61, "nearest atoms": {"Hf": 2, "Si": 4}, "shortest distance, Å": 2.23}, {"eV higher, in the small cell": 1.66, "nearest atoms": {"Si": 4, "Hf": 4}, "shortest distance, Å": 2.4}]}, "doubts": ["Some of these results are doubtful; see the notes after them."], "notes_on_the_results": {"doubts": ["Defects add very much in this crystal, as they do in semimetals. The value is only the slope at vanishing concentration, with the pure, cold crystal's Fermi level. A whole at.% would shift and blur the bands, and may add far less, as it may at room temperature.", "A host atom has moved 2.27 Å from its site, so the method is less reliable for it.", "Spin–orbit coupling, which these values lack, raises the small cell's by 50%."]}}, {"defect": "Si between the sites", "the added resistivity in the dilute limit, in µΩ·cm per at.%, as a mean over directions": {"r²SCAN": 90.5, "PBEsol": 84.3, "RPBE": 87.6, "LAK": 93.7}, "the methods' range, as % of their mean": 11, "that resistivity along each axis, in r²SCAN": {"a": 94.0, "b": 91.9, "c": 85.5}, "that resistivity from the small cell, in r²SCAN": {"relaxed": 94.8, "relaxed, with spin–orbit coupling": 138.0}, "the relaxed defect, in r²SCAN": {"nearest atoms' distances from it, Å (and those of their sites in the perfect crystal)": ["2 Hf at 2.42 (2.11)", "2 Hf at 2.45 (2.16)", "1 Si at 2.47 (2.50)", "1 Si at 2.48 (2.52)", "2 Si at 2.49 (2.51)"], "largest move of a host atom, Å": 0.33, "swelling of the crystal at a fixed number of sites, Å³, from the stress": 18.8, "Bader charge, e": -0.97, "host atoms' median Bader charges, e": {"Hf": 1.38, "Si": -1.37}}, "search": {"starts": 5, "of which ended in this form": 5}, "doubts": ["Some of these results are doubtful; see the notes after them."], "notes_on_the_results": {"doubts": ["Defects add very much in this crystal, as they do in semimetals. The value is only the slope at vanishing concentration, with the pure, cold crystal's Fermi level. A whole at.% would shift and blur the bands, and may add far less, as it may at room temperature.", "Spin–orbit coupling, which these values lack, raises the small cell's by 46%."]}}, {"defect": "a vacancy on the Hf site", "the added resistivity in the dilute limit, in µΩ·cm per at.%, as a mean over directions": {"r²SCAN": 92.3, "PBEsol": 84.9, "RPBE": 87.4, "LAK": 92.9}, "the methods' range, as % of their mean": 9, "that resistivity along each axis, in r²SCAN": {"a": 98.6, "b": 82.7, "c": 95.6}, "that resistivity from the small cell, in r²SCAN": {"relaxed": 97.2, "with the host's atoms left on their sites": 103.0, "relaxed, with spin–orbit coupling": 140.0}, "the relaxed defect, in r²SCAN": {"nearest atoms' distances from the empty site, Å (and those of their sites in the perfect crystal)": ["2 Si at 2.59 (2.70)", "2 Si at 2.59 (2.71)", "1 Si at 2.66 (2.70)", "1 Si at 2.81 (2.83)", "1 Si at 2.86 (2.88)"], "largest move of a host atom, Å": 0.12, "swelling of the crystal at a fixed number of sites, Å³, from the stress": -2.4}, "search": {"starts": 1}, "doubts": ["Some of these results are doubtful; see the notes after them."], "notes_on_the_results": {"doubts": ["Defects add very much in this crystal, as they do in semimetals. The value is only the slope at vanishing concentration, with the pure, cold crystal's Fermi level. A whole at.% would shift and blur the bands, and may add far less, as it may at room temperature.", "Spin–orbit coupling, which these values lack, raises the small cell's by 44%."]}}, {"defect": "a vacancy on the Si site", "the added resistivity in the dilute limit, in µΩ·cm per at.%, as a mean over directions": {"r²SCAN": 99.3, "PBEsol": 91.1, "RPBE": 92.9, "LAK": 98.0}, "the methods' range, as % of their mean": 9, "that resistivity along each axis, in r²SCAN": {"a": 109.0, "b": 101.0, "c": 87.5}, "that resistivity from the small cell, in r²SCAN": {"relaxed": 111.0, "with the host's atoms left on their sites": 124.0, "relaxed, with spin–orbit coupling": 158.0}, "the relaxed defect, in r²SCAN": {"nearest atoms' distances from the empty site, Å (and those of their sites in the perfect crystal)": ["2 Si at 2.33 (2.45)", "2 Hf at 2.68 (2.71)", "2 Hf at 2.69 (2.70)", "1 Hf at 2.72 (2.70)", "1 Hf at 2.84 (2.83)", "1 Hf at 2.90 (2.88)"], "largest move of a host atom, Å": 0.12, "swelling of the crystal at a fixed number of sites, Å³, from the stress": -3.1}, "search": {"starts": 1}, "doubts": ["Some of these results are doubtful; see the notes after them."], "notes_on_the_results": {"doubts": ["Defects add very much in this crystal, as they do in semimetals. The value is only the slope at vanishing concentration, with the pure, cold crystal's Fermi level. A whole at.% would shift and blur the bands, and may add far less, as it may at room temperature.", "Spin–orbit coupling, which these values lack, raises the small cell's by 42%."]}}, {"defect": "Hf on the Si site", "the added resistivity in the dilute limit, in µΩ·cm per at.%, as a mean over directions": {"r²SCAN": 169.0, "PBEsol": 165.0, "RPBE": 165.0, "LAK": 166.0}, "the methods' range, as % of their mean": 2, "that resistivity along each axis, in r²SCAN": {"a": 167.0, "b": 159.0, "c": 181.0}, "that resistivity from the small cell, in r²SCAN": {"relaxed": 176.0, "with the host's atoms left on their sites": 169.0, "relaxed, with spin–orbit coupling": 265.0}, "the relaxed defect, in r²SCAN": {"nearest atoms' distances from it, Å (and those of their sites in the perfect crystal)": ["2 Si at 2.60 (2.59)", "1 Hf at 2.75 (2.51)", "2 Hf at 2.78 (2.55)", "2 Hf at 2.85 (2.79)", "1 Hf at 2.93 (2.89)", "1 Hf at 3.13 (3.14)", "1 Si at 3.22 (3.37)"], "largest move of a host atom, Å": 0.25, "distance from the site's middle, Å": 0.26, "swelling of the crystal at a fixed number of sites, Å³, from the stress": 14.2, "Bader charge, e": 0.17, "host atoms' median Bader charges, e": {"Hf": 1.38, "Si": -1.38}}, "search": {"starts": 1}, "doubts": ["Some of these results are doubtful; see the notes after them."], "notes_on_the_results": {"doubts": ["Defects add very much in this crystal, as they do in semimetals. The value is only the slope at vanishing concentration, with the pure, cold crystal's Fermi level. A whole at.% would shift and blur the bands, and may add far less, as it may at room temperature.", "Spin–orbit coupling, which these values lack, raises the small cell's by 51%."]}}, {"defect": "Si on the Hf site", "the added resistivity in the dilute limit, in µΩ·cm per at.%, as a mean over directions": {"r²SCAN": 52.7, "PBEsol": 51.5, "RPBE": 48.3, "LAK": 50.0}, "the methods' range, as % of their mean": 9, "that resistivity along each axis, in r²SCAN": {"a": 55.2, "b": 49.9, "c": 53.1}, "that resistivity from the small cell, in r²SCAN": {"relaxed": 57.3, "with the host's atoms left on their sites": 60.9, "relaxed, with spin–orbit coupling": 90.9}, "the relaxed defect, in r²SCAN": {"nearest atoms' distances from it, Å (and those of their sites in the perfect crystal)": ["1 Si at 2.33 (2.15)", "2 Si at 2.66 (2.77)", "2 Hf at 2.88 (2.90)"], "largest move of a host atom, Å": 0.18, "distance from the site's middle, Å": 0.6, "swelling of the crystal at a fixed number of sites, Å³, from the stress": 1.2, "Bader charge, e": -0.17, "host atoms' median Bader charges, e": {"Hf": 1.38, "Si": -1.38}}, "search": {"starts": 1}, "doubts": ["Some of these results are doubtful; see the notes after them."], "notes_on_the_results": {"doubts": ["Defects add very much in this crystal, as they do in semimetals. The value is only the slope at vanishing concentration, with the pure, cold crystal's Fermi level. A whole at.% would shift and blur the bands, and may add far less, as it may at room temperature.", "Spin–orbit coupling, which these values lack, raises the small cell's by 59%."]}}], "off its composition": {"about": "The host's chemical potentials are those of dilute vacancies and antisites (and of any self-interstitials that were calculated) at a low temperature. An excess is held by the commonest of them, as long as that has under 2% of its sites at 400 °C. Near that limit, or near a switch, several defects share it. In our tests the given value was then up to 45% off at that limit, and up to severalfold or more at a switch. No second phase is allowed for, so a real compound may not get that far off its composition.", "energies of formation at the exact composition, eV": {"Hf as an extra atom that has pushed Si off its site": {"r²SCAN": 8.15, "PBEsol": 7.86, "RPBE": 7.47}, "Si between the sites": {"r²SCAN": 4.93, "PBEsol": 4.6, "RPBE": 4.49}, "a vacancy on the Hf site": {"r²SCAN": 2.21, "PBEsol": 2.29, "RPBE": 1.95}, "a vacancy on the Si site": {"r²SCAN": 2.21, "PBEsol": 2.29, "RPBE": 1.95}, "Hf on the Si site": {"r²SCAN": 5.23, "PBEsol": 5.1, "RPBE": 4.85}, "Si on the Hf site": {"r²SCAN": 3.43, "PBEsol": 2.98, "RPBE": 2.86}}, "an excess of Hf": {"is held by": {"r²SCAN": "a vacancy on the Si site", "PBEsol": "a vacancy on the Si site", "RPBE": "a vacancy on the Si site"}, "added resistivity in the dilute limit, µΩ·cm for each at.% more Hf": {"r²SCAN": 199.0, "PBEsol": 182.0, "RPBE": 186.0}, "doubt": "Defects add very much in this crystal, as they do in semimetals. The value is only the slope at vanishing concentration, with the pure, cold crystal's Fermi level. A whole at.% would shift and blur the bands, and may add far less, as it may at room temperature."}, "the switch for Si": "As the excess grows another defect takes it over, unless a second phase forms first. In equilibrium at 400 °C, with no vibrations, the fraction of their sites that each has at that switch is about 3e-08 in r²SCAN, 1e-12 in PBEsol and 1e-08 in RPBE.", "an excess of Si, below the switch": {"is held by": {"r²SCAN": "a vacancy on the Hf site", "PBEsol": "a vacancy on the Hf site", "RPBE": "a vacancy on the Hf site"}, "added resistivity in the dilute limit, µΩ·cm for each at.% more Si": {"r²SCAN": 185.0, "PBEsol": 170.0, "RPBE": 175.0}, "doubt": "Defects add very much in this crystal, as they do in semimetals. The value is only the slope at vanishing concentration, with the pure, cold crystal's Fermi level. A whole at.% would shift and blur the bands, and may add far less, as it may at room temperature."}, "an excess of Si, above the switch": {"is held by": {"r²SCAN": "Si on the Hf site", "PBEsol": "Si on the Hf site", "RPBE": "Si on the Hf site"}, "added resistivity in the dilute limit, µΩ·cm for each at.% more Si": {"r²SCAN": 52.7, "PBEsol": 51.5, "RPBE": 48.3}, "doubt": "Defects add very much in this crystal, as they do in semimetals. The value is only the slope at vanishing concentration, with the pure, cold crystal's Fermi level. A whole at.% would shift and blur the bands, and may add far less, as it may at room temperature."}}, "series": ["The resistivity of compounds for wiring that are off their composition (those whose own defects typically add over 60 µΩ·cm per at.%)", "The resistivity of self-interstitials in conductors for wiring (those whose own defects typically add over 60 µΩ·cm per at.%)", "The resistivity of vacancies in conductors for wiring (those whose own defects typically add over 60 µΩ·cm per at.%)", "The resistivity of antisites in conductors for wiring (those whose own defects typically add over 60 µΩ·cm per at.%)"], "structures, in r²SCAN": {"crystal": {"primitive vectors, Å": [[0.0, 3.7706, 0.0], [0.0, 0.0, 5.2267], [6.869, 0.0, 0.0]], "atoms, Å": ["Hf 1.2055 0.9426 1.956", "Hf 5.6635 2.828 3.2708", "Hf 2.229 2.828 4.5693", "Hf 4.64 0.9426 0.6574", "Si 0.2951 0.9426 4.4999", "Si 6.5739 2.828 0.7268", "Si 3.1394 2.828 1.8866", "Si 3.7296 0.9426 3.3401"], "supercell, in primitive vectors": [[-3, 2, 0], [3, 2, 0], [0, -2, -2]]}, "Hf as an extra atom that has pushed Si off its site": {"place in the crystal, Å": [4.137, 0.943, -1.796], "nearest atoms, from there": ["Hf 0 0 0", "Si -1.601 0 1.837", "Si -0.929 -1.926 -1.518", "Si -0.929 1.926 -1.518", "Hf 1.664 -2.184 -0.232", "Hf 1.664 2.184 -0.232", "Hf 0.757 0 2.736", "Hf 0.491 0 -2.846", "Si 2.887 0 0.991", "Hf -1.975 -2.276 1.087", "Hf -1.975 2.276 1.087", "Hf -2.875 0 -1.465", "Si -0.365 -3.909 -0.142", "Si -0.365 3.909 -0.142", "Si -3.825 0 1.083", "Si 2.498 1.974 2.499", "Si 2.498 -1.974 2.499", "Si 2.436 -1.915 -2.763", "Si 2.436 1.915 -2.763", "Hf 3.877 0 -1.496", "Si -1.015 1.915 3.697", "Si -1.015 -1.915 3.697", "Hf 0.526 3.822 2.445", "Hf 0.526 -3.822 2.445", "Hf 0.511 -3.834 -2.82", "Hf 0.511 3.834 -2.82"]}, "Si between the sites": {"place in the crystal, Å": [2.554, 0.943, 0.339], "nearest atoms, from there": ["Si 0 0 0", "Hf 2.399 0 0.312", "Hf -1.633 0 1.786", "Hf -0.386 -2.177 -1.064", "Hf -0.386 2.177 -1.064", "Si -2.241 0 -1.043", "Si 1.159 0 -2.195", "Si 0.574 1.871 1.534", "Si 0.574 -1.871 1.534", "Si 1.17 0 3.005", "Si -2.897 -1.939 0.387", "Si -2.897 1.939 0.387", "Hf -1.33 0 -3.593", "Si 0.6 -1.903 -3.678", "Si 0.6 1.903 -3.678", "Hf 3.134 -1.881 -2.292", "Hf 3.134 1.881 -2.292", "Hf -1.368 3.785 1.619", "Hf -1.368 -3.785 1.619", "Hf 2.11 3.786 0.313", "Hf 2.11 -3.786 0.313", "Si 4.109 1.947 0.369", "Si 4.109 -1.947 0.369", "Si 1.24 -3.832 -2.257", "Si 1.24 3.832 -2.257", "Hf -0.344 1.872 4.214", "Hf -0.344 -1.872 4.214"]}, "a vacancy on the Hf site": {"place in the crystal, Å": [1.206, 0.943, 1.956], "nearest atoms, from there": ["Si -1.426 -1.811 -1.177", "Si -1.426 1.811 -1.177", "Si 1.847 1.82 -0.047", "Si 1.847 -1.82 -0.047", "Si -0.894 0 2.5", "Si -0.893 0 -2.667", "Si 2.498 0 1.39", "Hf -2.436 -1.879 1.324", "Hf -2.436 1.879 1.324", "Hf 1.025 -1.888 -2.62", "Hf 1.025 1.888 -2.62", "Hf 1.03 1.885 2.63", "Hf 1.03 -1.885 2.63", "Hf 3.453 0 -1.299", "Hf -3.455 0 -1.306", "Hf 0.005 3.768 -0.002", "Hf 0.005 -3.768 -0.002", "Si -4.353 0 1.377", "Si 2.528 0 -3.833", "Si -0.91 3.758 2.533", "Si -0.91 -3.758 2.533", "Si -1.497 -1.866 4.001", "Si -1.497 1.866 4.001", "Si -0.931 -3.747 -2.664", "Si -0.931 3.747 -2.664", "Si 2.524 3.746 1.36", "Si 2.524 -3.746 1.36"]}, "a vacancy on the Si site": {"place in the crystal, Å": [0.295, 0.943, 4.5], "nearest atoms, from there": ["Si -0.549 -1.804 1.373", "Si -0.549 1.804 1.373", "Hf -1.482 -1.87 -1.228", "Hf -1.482 1.87 -1.228", "Hf 1.926 1.876 0.062", "Hf 1.926 -1.876 0.062", "Hf 0.912 0 -2.564", "Hf 0.924 0 2.691", "Hf -2.544 0 1.394", "Si -3.393 0 -1.13", "Si 3.398 0 -1.161", "Si -0.01 3.75 0.017", "Si -0.01 -3.75 0.017", "Si -0.586 -1.884 -3.781", "Si -0.586 1.884 -3.781", "Si 2.843 -1.89 2.611", "Si 2.843 1.89 2.611", "Si 2.849 1.886 -2.619", "Si 2.849 -1.886 -2.619", "Hf 4.33 0 1.379", "Hf -2.514 0 -3.843", "Hf 0.909 3.76 -2.538", "Hf 0.909 -3.76 -2.538", "Hf -1.498 -1.89 3.984", "Hf -1.498 1.89 3.984", "Hf 0.903 -3.764 2.683", "Hf 0.903 3.764 2.683"]}, "Hf on the Si site": {"place in the crystal, Å": [0.295, 0.943, 4.5], "nearest atoms, from there": ["Hf 0.231 0 -0.125", "Si -0.556 -1.911 1.453", "Si -0.556 1.911 1.453", "Hf -1.522 -1.959 -1.239", "Hf -1.522 1.959 -1.239", "Hf -2.498 0 1.407", "Hf 0.897 0 2.731", "Hf 2.03 2.105 0.126", "Hf 2.03 -2.105 0.126", "Hf 0.975 0 -2.773", "Si 3.292 0 -1.126", "Si -3.378 0 -1.138", "Si -0.018 3.82 0.018", "Si -0.018 -3.82 0.018", "Si -0.598 -1.901 -3.804", "Si -0.598 1.901 -3.804", "Si 2.867 1.926 -2.607", "Si 2.867 -1.926 -2.607", "Si 2.844 -1.906 2.659", "Si 2.844 1.906 2.659", "Hf 4.298 0 1.392", "Hf -2.518 0 -3.859", "Hf 0.916 3.791 -2.543", "Hf 0.916 -3.791 -2.543", "Hf -1.504 -1.902 4.017", "Hf -1.504 1.902 4.017"]}, "Si on the Hf site": {"place in the crystal, Å": [1.206, 0.943, 1.956], "nearest atoms, from there": ["Si -0.385 0 0.46", "Si -1.399 -1.837 -1.179", "Si -1.399 1.837 -1.179", "Si 1.846 1.827 -0.073", "Si 1.846 -1.827 -0.073", "Si -0.896 0 -2.678", "Si 2.532 0 1.372", "Si -0.991 0 2.708", "Hf -2.401 -1.865 1.33", "Hf -2.401 1.865 1.33", "Hf 0.986 1.855 2.585", "Hf 0.986 -1.855 2.585", "Hf 1.028 -1.905 -2.63", "Hf 1.028 1.905 -2.63", "Hf -3.44 0 -1.304", "Hf 3.461 0 -1.299", "Hf 0.011 3.815 -0.012", "Hf 0.011 -3.815 -0.012", "Si -4.355 0 1.388", "Si 2.527 0 -3.83", "Si -0.911 3.769 2.533", "Si -0.911 -3.769 2.533", "Si 2.516 3.748 1.357", "Si 2.516 -3.748 1.357", "Si -0.927 -3.767 -2.68", "Si -0.927 3.767 -2.68"]}}, "run_times": ["r²SCAN relaxation of the perfect crystal (8 atoms): 45 s on 8 vCPUs (AMD EPYC).", "r²SCAN relaxations from several starts, without symmetry, in the DFT code, 8 runs (63 to 65 atoms): 624 to 3,694 s each on 16 vCPUs (AMD EPYC, Intel Xeon).", "r²SCAN relaxation, in which at least one calculation stopped for want of memory, 7 runs: 265 to 1,368 s each on 16 vCPUs (AMD EPYC, Intel Xeon).", "r²SCAN relaxation, 6 runs (191 to 193 atoms): 27 to 42 s each on one H200.", "r²SCAN relaxation (193 atoms): 40 s on one H100.", "r²SCAN search for lower electronic states in the DFT code, 6 runs (63 to 65 atoms): 728 to 1,127 s each on 16 vCPUs (AMD EPYC, AMD EPYC 9R45).", "PBEsol stresses of the perfect crystal, for its volume, in the DFT code (8 atoms): 83 s on 8 vCPUs (AMD EPYC).", "PBEsol search for lower electronic states in the DFT code, in which at least one calculation stopped for want of memory, 2 runs: 286 to 346 s each on 16 vCPUs (AMD EPYC, AMD EPYC 9R45).", "PBEsol search for lower electronic states in the DFT code (65 atoms): 19 s on one H100.", "RPBE stresses of the perfect crystal, for its volume, in the DFT code (8 atoms): 84 s on 8 vCPUs (AMD EPYC).", "RPBE search for lower electronic states in the DFT code, 5 runs (63 to 65 atoms): 281 to 604 s each on 16 vCPUs (AMD EPYC, AMD EPYC 9R45).", "r²SCAN residual resistivity in the DFT code, in which at least one calculation stopped for want of memory, 3 runs: 518 to 769 s each on 16 vCPUs (AMD EPYC, Intel Xeon).", "r²SCAN residual resistivity in the DFT code (193 atoms): 32 s on one H100.", "PBEsol residual resistivity in the DFT code, 6 runs (191 to 193 atoms): 622 to 893 s each on 16 vCPUs (AMD EPYC).", "RPBE residual resistivity in the DFT code, in which at least one calculation stopped for want of memory, 6 runs: 343 to 444 s each on 16 vCPUs (AMD EPYC, Intel Xeon).", "RPBE residual resistivity in the DFT code (193 atoms): 27 s on one H100.", "LAK stresses of the perfect crystal, for its volume, in the DFT code (8 atoms): 76 s on 8 vCPUs (AMD EPYC).", "LAK residual resistivity in the DFT code, in which at least one calculation stopped for want of memory, 6 runs: 132 to 200 s each on 16 vCPUs (AMD EPYC).", "LAK residual resistivity in the DFT code (193 atoms): 39 s on one H100.", "r²SCAN residual resistivity in the DFT code, 13 runs (63 to 192 atoms): 260 to 1,051 s each on 16 vCPUs (AMD EPYC).", "r²SCAN+SOC residual resistivity in the DFT code, in which at least one calculation stopped for want of memory, 6 runs: 79 to 176 s each on 16 vCPUs (AMD EPYC, Intel Xeon).", "r²SCAN+SOC residual resistivity in the DFT code (65 atoms): 87 s on one H100.", "r²SCAN single point on the perfect supercell in the DFT code, 2 runs (64 to 192 atoms): 42 to 104 s each on 16 vCPUs (AMD EPYC).", "PBEsol single point on the perfect supercell in the DFT code (192 atoms): 93 s on 16 vCPUs (AMD EPYC).", "RPBE single point on the perfect supercell in the DFT code (192 atoms): 155 s on 16 vCPUs (Intel Xeon).", "r²SCAN stresses of the perfect crystal, for its volume, in the DFT code (8 atoms): 82 s on 8 vCPUs (Intel Xeon).", "PBEsol search for lower electronic states in the DFT code, 4 runs (63 to 65 atoms): 331 to 441 s each on 16 vCPUs (AMD EPYC).", "RPBE search for lower electronic states in the DFT code, in which at least one calculation stopped for want of memory: 703 s on 16 vCPUs (AMD EPYC).", "RPBE search for lower electronic states in the DFT code (65 atoms): 18 s on one H200.", "r²SCAN residual resistivity in the DFT code, 2 runs (192 to 193 atoms): 42 to 46 s each on one H200.", "RPBE residual resistivity in the DFT code, 5 runs (191 to 193 atoms): 24 to 32 s each on one H200.", "LAK residual resistivity in the DFT code, 5 runs (191 to 193 atoms): 39 to 55 s each on one H200.", "r²SCAN+SOC residual resistivity in the DFT code, 5 runs (63 to 65 atoms): 47 to 98 s each on one H200.", "PBEsol search for lower electronic states in the DFT code (64 atoms): 23 s on one H200."]}